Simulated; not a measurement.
{"film": "amorphous In–Ga–Zn oxide (In:Ga:Zn = 1:3:2)", "defect": "one H in an oxygen vacancy", "method": "Plane-wave PAW DFT in VASP 6.6.1, with the potentials In_d, Ga_d_GW, Zn, O and H, at 450 eV, in a periodic amorphous cell of about 72 metal atoms, made self-consistent at the one k-point (¼, ¼, ¼). Each run begins with a rough one in PBEsol, which in a charged cell gives a BRMIX warning, as it starts from neutral atoms. Every run is a single point at a structure that r²SCAN relaxed in our DFT code, in a cell that a learned potential had quenched. A defect's structure is a minimum from a search about one site. It needn't be the lowest there, nor its charge the stable one. The cell has one defect for about 100 O, and a uniform background cancels any charge. Its O are matched to the perfect film's by the least movement, which also names any vacant site, and a distance from the defect is from the nearest of that site and its H. r²SCAN and LAK are meta-GGAs, and HSE06 is a screened hybrid. A quadrupole coupling, as NMR sees it, is C_Q = eQV_zz/h, where V_zz is the largest principal value in size of the electric field gradient at the nucleus, with the atoms at rest and no spin. η is that tensor's asymmetry, from 0 to 1, and near 1 the sign of C_Q means little. Q is 2.85783 for ²H, −25.58 for ¹⁷O, 772 for ¹¹⁵In, 107 for ⁷¹Ga and 122 for ⁶⁷Zn, in mb (Pyykkö, Mol. Phys. 116, 1328, 2018), the last good to 8%. The cores are frozen, so their polarisation is left out. The atoms described are any H, any hydroxyl's O, the nearest metal to any H on metal and, where electrons are trapped, the nearby metal or pair of metals whose spheres gain most s electrons in r²SCAN. Beside an H, those must also match the metals that hold the electrons in our DFT code. If that leaves no O or no metal, the most changed one is added, which is that within 4 Å whose 1s level the defect moves most, up or down. In, Ga and Zn count as bonded to O within 2.65, 2.35 and 2.5 Å, and to H within 2.45, 2.2 and 2.25, and H to O within 1.3.", "film's_making": "The film is modelled by 8 cubic, periodic and stoichiometric cells of 168 atoms, with no surface and no hydrogen of their own. A learned potential cooled each from a melt, at 10 K/ps from 1,900 to 700 K, at no pressure. r²SCAN relaxed the cells to zero pressure, though a cube keeps a shear stress of about 1 GPa, and aged them: it put a vacancy (neutral, and +2) or a proton at each O, or a hydride beside each metal atom, relaxed, undid that and relaxed again, and kept any form that was over 0.04 eV lower with no O–O or metal–metal bond. A wider search can still find lower ones. A sputtered or ALD film isn't made so, and its structure may differ.", "known_errors": "Against PySCF's r²SCAN with all electrons in 11 small molecules, the gradients at In, Ga and Zn were on average 10 to 12% too small with the usual potentials, and 2 to 4% with semicore ones, which free the next s and p shells. With either they were about 4% too small at O, and 3% too large at H. In four cells of amorphous InGaZnO₄, semicore potentials raised In's by 10%, Ga's by 9% and Zn's by 4%. No value here is corrected for that. In five defects' cells with the usual potentials, a cutoff of 600 eV or four k-points moved an element's in r²SCAN by under 1% on average. No larger cell was tried, and no second code has repeated a film.", "lab_check": "Against seven measured couplings of Zn, Ga and O in crystalline oxides and hydroxides, r²SCAN's median miss was 20%, which misses our bar of 15%, LAK's 20% and HSE06's 18%. r²SCAN's were 20 to 26% too small at three Ga, 43% at the one Zn, and up to 17% too large at three O. With semicore potentials, which we tried afterwards, its median miss was 18%. We found none at In or H, or in a film.", "series": "Quadrupole couplings: single H atoms in oxygen vacancies in amorphous In–Ga–Zn oxide (In:Ga:Zn = 1:3:2)", "cell": {"name": "cell 7, site 104", "atoms_with_no_defect": "In12 Ga36 Zn24 O96", "side_Å": 12.93, "film's_density_g/cm³": 5.48}, "charge": "−1", "hydrogen_is": "H on metal", "metals_about_the_vacant_site_in_the_perfect_film": "Ga2Zn", "atoms_within_4_Å_of_the_defect_or_described_below,_by_their_numbers_in_this_cell,_xyz_in_Å": "the vacant site: 0.42 1.04 -1.36; H 167: 0.00 0.00 0.00; Ga 32: 1.60 0.31 -0.85; Zn 56: -1.51 0.53 -0.27; Ga 37: 1.29 1.86 -2.63; O 72: 1.74 -1.59 -0.78; O 91: 2.33 1.14 0.63; O 103: -1.52 1.95 1.21; O 116: -2.50 -1.13 -0.16; O 76: -0.05 2.96 -3.38; O 161: -2.36 1.59 -1.65; Zn 65: 1.29 -2.45 0.93; Ga 46: -1.54 -2.57 -0.57; Ga 13: -1.73 3.05 -2.55; O 121: 2.76 3.00 -2.21; O 166: 1.86 1.04 -4.23; O 137: 3.60 0.34 -1.71; Ga 42: -0.74 3.51 0.56; O 156: -0.50 -3.17 0.90; O 85: -0.43 -0.23 3.39; O 96: -0.72 -2.53 -2.23; Ga 26: -1.36 1.27 2.95; O 108: 1.05 3.80 0.75; Ga 43: 1.08 -2.60 -2.17; O 128: -1.33 4.18 -1.10; In 11: 2.96 0.10 2.22; Zn 66: 2.81 3.07 0.67; Zn 53: 3.13 -0.21 -3.62; O 153: 2.16 -1.77 2.54", "about_this_form": ["A wider search in r²SCAN has since found a lower form at this site and charge.", "Its H is bonded as at charge +1, and metals nearby trap the two further electrons. Except in Ga-rich films with no In, such forms nearly always lie over their site's form at +1 in HSE06, even with the Fermi level at the conduction edge."], "nuclei": [{"nucleus": "²H of atom 167", "is": "an H on metal", "neighbours_(and_how_many_O_each_metal_has)": "Zn at 1.62 Å (3 O), Ga at 1.84 Å (3 O); nearest O at 2.48 and 2.67 Å", "C_Q_MHz": {"r²SCAN": 0.07, "LAK": 0.072, "HSE06": 0.072}, "η": {"r²SCAN": 0.21, "LAK": 0.21, "HSE06": 0.23}}, {"nucleus": "¹⁷O of atom 116", "is": "the most changed O within 4 Å", "neighbours_(and_how_many_O_each_metal_has)": "Ga at 1.78 Å (4 O), Zn at 1.91 Å (5 O), Zn at 1.93 Å (3 O)", "from_the_defect_Å": 2.75, "in_the_perfect_film": "Ga at 1.79 Å (4 O), Zn at 1.91 Å (4 O), Zn at 1.97 Å (5 O)", "moved_from_there_Å": 0.35, "in_the_perfect_film_in_r²SCAN": {"C_Q_MHz": 5.26, "η": 0.24}, "C_Q_MHz": {"r²SCAN": 4.25, "LAK": 3.77, "HSE06": 4.47}, "η": {"r²SCAN": 0.36, "LAK": 0.39, "HSE06": 0.38}}, {"nucleus": "⁶⁷Zn of atom 56", "is": "the nearest metal to an H on metal", "neighbours": "O at 1.93, 1.94 and 2.05 Å; H at 1.62 Å; nearest metal Ga at 3.11 Å", "from_the_defect_Å": 1.62, "in_the_perfect_film": "O at 1.91, 1.97, 1.99 and 2.03 Å; nearest metal Ga at 3.10 Å", "moved_from_there_Å": 0.42, "in_the_perfect_film_in_r²SCAN": {"C_Q_MHz": -15.4, "η": 0.79}, "C_Q_MHz": {"r²SCAN": 23.4, "LAK": 23.8, "HSE06": 23.9}, "η": {"r²SCAN": 0.43, "LAK": 0.43, "HSE06": 0.44}}, {"nucleus": "⁷¹Ga of atom 37", "is": "a metal with a share of the trapped electrons", "neighbours": "O at 1.89, 1.89 and 1.91 Å; nearest metal Ga at 2.38 Å", "from_the_defect_Å": 1.74, "in_the_perfect_film": "O at 1.84, 1.84, 1.84 and 1.85 Å; nearest metal Ga at 2.85 Å", "moved_from_there_Å": 0.21, "s_electrons_gained_in_r²SCAN": 0.12, "in_the_perfect_film_in_r²SCAN": {"C_Q_MHz": 9.0, "η": 0.36}, "C_Q_MHz": {"r²SCAN": -24.4, "LAK": -25.7, "HSE06": -25.5}, "η": {"r²SCAN": 0.23, "LAK": 0.22, "HSE06": 0.22}}, {"nucleus": "⁷¹Ga of atom 32", "is": "a metal with a share of the trapped electrons", "neighbours": "O at 1.84, 1.90 and 2.18 Å; H at 1.84 Å; nearest metal Ga at 2.38 Å", "from_the_defect_Å": 1.49, "in_the_perfect_film": "O at 1.80, 1.83, 1.84 and 1.85 Å; nearest metal Ga at 2.85 Å", "moved_from_there_Å": 0.35, "s_electrons_gained_in_r²SCAN": 0.06, "in_the_perfect_film_in_r²SCAN": {"C_Q_MHz": -9.0, "η": 0.66}, "C_Q_MHz": {"r²SCAN": -21.1, "LAK": -22.5, "HSE06": -22.2}, "η": {"r²SCAN": 0.94, "LAK": 0.9, "HSE06": 0.95}}], "other_atoms_within_4_Å": {"columns": "the atom (and its neighbours), its distance from the defect in Å, C_Q in MHz in the perfect film in r²SCAN, the same here in r²SCAN, LAK and HSE06, and η here in r²SCAN", "rows": ["O 72 (Ga2Zn) 2.48 5.12 5.04 4.77 5.19 0.35", "O 91 (InGaZn) 2.67 5.37 6.00 5.50 6.23 0.39", "O 103 (Ga2Zn) 2.75 4.99 -4.28 -4.07 -4.46 0.80", "O 76 (Ga3) 2.83 5.54 5.71 5.24 5.94 0.34", "O 161 (InGaZn) 2.84 4.98 5.41 4.97 5.62 0.37", "Zn 65 (4 O) 2.92 22.6 22.7 23.0 23.1 0.39", "Ga 46 (4 O) 3.05 -19.6 -20.0 -20.1 -20.8 0.42", "Ga 13 (4 O) 3.17 17.1 18.0 17.9 18.9 0.77", "O 121 (Ga3) 3.17 5.10 4.67 4.32 4.87 0.36", "O 166 (Ga2Zn) 3.21 4.96 4.55 4.17 4.78 0.43", "O 137 (InGa2Zn, was Ga2Zn) 3.28 4.09 -3.26 -3.18 -3.32 0.53", "Ga 42 (4 O) 3.33 10.5 -7.5 -7.6 -8.0 0.68", "O 156 (Ga2Zn) 3.33 4.27 4.42 4.09 4.62 0.31", "O 85 (InGaZn) 3.42 4.76 4.80 4.40 5.03 0.94", "O 96 (Ga2Zn) 3.45 3.94 4.19 3.88 4.33 0.36", "Ga 26 (4 O) 3.49 -13.7 -16.0 -15.9 -16.8 0.57", "O 108 (InGaZn) 3.53 4.69 4.95 4.56 5.16 0.78", "Ga 43 (4 O) 3.56 -6.9 -8.0 -8.0 -8.4 0.66", "O 128 (Ga3) 3.60 6.26 6.28 5.82 6.49 0.13", "In 11 (4 O) 3.70 106 -159 -157 -171 0.58", "Zn 66 (4 O) 3.73 -21.3 -19.8 -20.0 -20.5 0.59", "Zn 53 (4 O) 3.74 -28.5 -32.4 -32.7 -33.7 0.45", "O 153 (InZn3, was InZn2) 3.78 -3.47 -2.70 -2.49 -2.89 0.56"]}, "run_times": ["r²SCAN ground state, with core levels and field gradients, in VASP, 2 runs (168 atoms): 741 to 778 s each on 16 vCPUs (AMD EPYC, Intel Xeon).", "LAK ground state, with core levels and field gradients, in VASP (168 atoms): 673 s on 16 vCPUs (AMD EPYC).", "HSE06 ground state, with core levels and field gradients, in VASP (168 atoms): 3,037 s on 16 vCPUs (Intel Xeon)."]}